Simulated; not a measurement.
{"formula": "Cu2HfAl", "space_group": "Fm-3m", "property": "phonon-limited electrical resistivity", "method": {"name": "Harmonic phonons and their coupling to the electrons by linear response in r²SCAN, without spin–orbit coupling, and then the Boltzmann equation, whose result our own script scales to the converged plasma energy", "program": "dft", "known_error": "In our tests it gave 0.35 to 1.6 times the measured resistivities of 37 compounds, and typically 0.85 times."}, "notes": ["The mesh of phonons stands for a supercell 13 Å wide. The electrons' smearing of 0.4 eV, with which the phonons were calculated, can hide a weak charge-density wave. For the sums over the Fermi surface, the phonons and their coupling were interpolated onto a much denser mesh.", "The wire is a square one along an edge of the cubic cell, whose walls scatter every electron diffusely. Wires in other directions may differ: in our two tests on cubic metals, they gave up to 7% more in NiAl, and about twice as much in ReO₃.", "In our tests on 20 superconductors, λ in r²SCAN was typically 1.5 times the value inferred from experiment."], "caution": "Some of these results are doubtful; see the notes after them.", "structure": {"cell": {"a": 6.16}, "sites": [["Cu", "8c", 0.25, 0.25, 0.25], ["Hf", "4a", 0, 0, 0], ["Al", "4b", 0.5, 0.5, 0.5]], "relaxed_in": "r²SCAN", "starting_structure": "a calculated one from the Materials Project"}, "values": {"resistivity_300K_microohm_cm": 13, "resistivity_rise_300K_percent_per_K": 0.35, "resistivity_77K_microohm_cm": 2.4, "resistivity_of_8nm_wire_along_best_of_three_axes_300K_microohm_cm": 22, "current_weighted_mean_free_path_300K_nm": 9.3, "drude_lifetime_300K_fs": 11, "electronic_thermal_conductivity_by_wiedemann_franz_300K_W_per_m_K": 57, "plasma_energy_eV": 5.8, "root_mean_square_fermi_speed_1e6_m_per_s": 0.82, "states_of_both_spins_at_fermi_level_per_eV_per_atom": 0.29, "electron_phonon_coupling_lambda": 0.33, "transport_electron_phonon_coupling": 0.38, "phonon_energy_below_which_half_of_the_transport_coupling_lies_meV": 10, "phonon_energy_below_which_half_of_the_resistivity_at_77K_lies_meV": 8.1}, "ground_state": {"method": "r²SCAN", "program": "dft", "energy_above_hull_meV_per_atom": 14, "magnetic_order": "none"}, "notes_on_the_results": {"notes": ["In μΩ cm, the resistivity is 1207 times the transport coupling, λ_tr, over the square of the plasma energy in eV, times 0.97 for how fully 300 K excites the phonons, and times 0.99 for the rest: the current favours the states that scatter least, and the bands change within kT of the Fermi level. The rise with temperature and the value at 77 K are by Ziman's formula, which at 77 K lay 10 to 80% above the full Boltzmann equation in our tests.", "The mean free path isn't scaled to the converged plasma energy, and its convergence with the mesh for the Fermi surface wasn't checked. With an eighth of the points on the mesh for the Fermi surface, the resistivity comes out 2% lower, and the wire's differs by 1%. The full mesh's density of states is within 3% of the converged one. The phonons' own mesh wasn't refined. The phonons were calculated directly at none of the wavevectors that would double the primitive cell, so an instability there could be missed."]}, "run_times": {"this_property": ["r²SCAN single point (4 atoms, 6×6×6 k-mesh): 3 s on 4 vCPUs (Intel Xeon 6975P-C).", "r²SCAN relaxation, 2 runs (4 atoms): 4 s (9×9×9 k-mesh, 3 steps) and 10 s (15×15×15 k-mesh, 2 steps) on 4 vCPUs.", "r²SCAN DFPT electron–phonon coupling with its ground state, Boltzmann resistivity and Eliashberg equations (4 atoms, 9×9×9 k-mesh, 3×3×3 q-mesh, 22×22×22 fine k- and q-mesh): 6.5 min on 16 vCPUs (AMD EPYC).", "Together these used 1.8 vCPU-hours."]}}